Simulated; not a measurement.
{"reaction": "[TaO(OH)₃(H₂O)₂] + H₄SiO₄ ⇌ [Ta(H₃SiO₄)(OH)₄(H₂O)] + H₂O", "what": "Exchange of hydroxide, oxide or water for H₄SiO₄, to give Ta(V) with 1 × silicate, at a net charge of 0", "ligand": {"name": "silicate", "as_a_neutral_molecule": "H₄SiO₄", "SMILES_without_its_movable_protons,_and_with_its_donors_numbered": "[O-:1][Si]([O-:2])([O-:3])[O-:4]"}, "about": "An equilibrium in water at 25 °C and infinite dilution, of the sort that decides what wet etches, cleans and polishes dissolve and keep in solution. A complex here has one central atom, and is given in its lowest form found, with whatever number of bound waters that has. Ions and ligands are crossed to fill series, so many of these species would really precipitate, polymerise or react further, or form too slowly to be seen, and none of that is considered.", "series": ["Exchange of hydroxide, oxide or water for H₄SiO₄, to give M(V) with 1 × silicate, at a net charge of 0", "Exchange of hydroxide, oxide or water for L, with a charge of 0, to give Ta(V) with 1 × L, at a net charge of 0", "Exchange of hydroxide, oxide or water for H₄SiO₄, to give Ta(V) with n × silicate, at a net charge of 0", "Exchange of hydroxide, oxide or water for H₄SiO₄, to give Ta(V) with 1 × silicate, at a net charge of q"], "method": {"solvent": "There are two models of the water, both inside a continuum. The fuller one gives each solute 12 explicit outer waters, beyond any that are bound to its centre. The other has no outer waters. The continuum has no hydrogen bonds, and hydrates small or highly charged ions too weakly, so without outer waters a reaction that neutralises charge is often too favourable by many powers of ten.", "structures": "The learned potential OrbMol-v2, with a cheap continuum and corrections from DFT, searched the number of bound waters, the donors, the protons' places, the shape and the conformation. The lowest forms were then relaxed in B3LYP-D4 by PySCF, in C-PCM water with SMD's radii, with def2-SVP on H to F, def2-TZVP on heavier atoms (less the main groups' f functions), and diffuse functions on N, chalcogens and halogens. They were ranked by their free energy in ωB97M-V, the main method, less 8 kJ/mol for each bound water, which is our estimate of its gain from outer waters. The lowest was given outer waters, as were any close second and any likely form with one or two more bound waters, which may last only among outer ones. The lowest of those was then taken, by that method and the potential's vibrations, or by DFT's own where those were in doubt. It's used in every method. The model with no outer waters uses the form from which that cluster was begun, which needn't be its own lowest. Except under its clusters, a species is described below as it is with no outer waters.", "outer_waters": "The learned potential searched about 250 arrangements of the outer waters on that form, and B3LYP-D4 relaxed the whole of the likeliest cluster in which the solute keeps its protons and ligands. Its vibrations are from one-sided differences of DFT's forces, less the potential's estimate of their anharmonic error. A solute X has the chemical potential of X(H₂O)₁₂, less that of (H₂O)₁₂ at a twelfth of the liquid's concentration. One minimum so stands for the liquid's many arrangements. Bound waters may come off as it relaxes, which leaves more than 12 outer ones, and those further ones are subtracted at water's own chemical potential. The solute's conformation isn't searched again among the waters, so it may keep an inner hydrogen bond that they would really open. A free ligand, or an ion with only water's ligands, usually has the mean of two or three independent searches. Any CCSD(T) value with outer waters is ωB97M-V's, plus what CCSD(T) changes in the reaction without them, in which each proton is for this counted as H₃O⁺ less H₂O. There is none if a species has another form among the waters.", "free_energies": "All methods share the terms for nuclear motion: a rigid rotor with B3LYP-D4's unscaled harmonic vibrations, from differences of its forces, with Grimme's free-rotor entropy for modes under about 100 cm⁻¹. Small imaginary wavenumbers, which waters' nearly free turns often give, count as real. The terms include the spin's multiplicity and the symmetry number, which for a complex and its clusters is that of its donors on the nearest ideal polyhedron, halved if it's chiral and its ligand isn't. A linear complex has the whole molecule's, if that is larger. Other forms, conformers and orbital degeneracy aren't counted. Solutes are at 1 mol/L, and water is the pure liquid.", "stand_ins": "So it searched again, with a closed-shell element standing in for the centre, for the outer waters of [TaO(OH)₃(H₂O)₂], and for the outer waters of [Ta(H₃SiO₄)(OH)₄(H₂O)]. DFT relaxed both results with the real element, and the second was taken if it was clearly lower or a new form.", "energies": "Final energies are single points by PySCF, in the def2-TZVPD basis with density fitting, in SMD's continuum of water at 25 °C, with SMD18's radii for Br and I and at least 2 Å for each metal. Elements past Kr have def2's scalar-relativistic core potentials, and there is no other relativity, no spin–orbit coupling and no counterpoise correction. The second continuum is C-PCM, with 1.2 times the van der Waals radii (1.32 Å for H, and at least 2.4 Å for metals) and no surface tensions. The values in a vacuum are on the same structures. There most ions with two or more negative charges don't bind their last electrons, which only the basis holds in. CCSD(T) is a composite estimate of its basis limit in a vacuum, with ωB97M-V's solvation energy added: Hartree–Fock in quadruple zeta, MP2's correlation extrapolated from triple and quadruple zeta (both by PySCF), and Psi4's DLPNO-CCSD(T) less its local MP2 in triple zeta, with its normal cut-offs, but for a tight one on pairs and looser ones on triples. The bases are jun-cc-pV(n+d)Z for H, B to F and Al to Cl, cc-pwCVnZ for the d block, and aug-cc-pwCVnZ less its highest diffuse shell for the heavier p block, with core potentials from Cu on. The d block's outer cores and the heavier p block's d shells are correlated, and other cores are frozen. On 14 small reactions of ours, the local approximation was 0.014 eV (0.6% of their mean size) from canonical CCSD(T) on average, and at most 0.04 eV (3%), and bound every complex a little too weakly. The local approximation can err more for a metal's oxo ions than for other species. On seven such reactions it was within 0.04 eV of canonical CCSD(T) for four, and off by 1.0, 2.2 and 2.3 powers of ten for the rest, the last being for HMnO₄'s pKa with no outer waters, which it puts at −2.0 against the canonical −4.3 (about 50% off).", "water": "With outer waters, a water molecule's chemical potential is the step from (H₂O)₁₂ to (H₂O)₁₃, by the means of about 16 searches of each. Without them, it's that of one molecule in the continuum, at 55.34 mol/L.", "properties": "Charges, spins and Wiberg's bond orders are of ωB97M-V's orbitals in SMD, in intrinsic atomic orbitals that are built on the free atoms' Hartree–Fock orbitals. The frontier levels are that calculation's too, where the lowest empty one is often a diffuse state, and the dipole is about the centre of mass.", "tests": "Of 464 species that were searched again with twice the starts, 13 came out over 14 kJ/mol lower with outer waters, which is 2.5 powers of ten in a constant, and 13 as much higher. The largest fall was 25 kJ/mol. Of 925 searches of outer waters on ions that had several, 1 ended over 25 kJ/mol above their middle one, or the lower of two. Such a stray is left out, but wouldn't be noticed in a complex with a ligand, which nearly always has only one. In 189 reactions with no outer waters, ωB97M-V/def2-QZVPPD was 2.9 kJ/mol from the main method on average (4.2% of their free energies' mean size). In 189 reactions with no outer waters, ωB97M-V by Psi4 was 0.9 kJ/mol from the main method on average (1.3% of their free energies' mean size).", "runs": "The runs below include those on rival forms, whose warnings needn't apply to the forms that are used."}, "results": [{"model": "with 12 outer waters", "equation": "[TaO(OH)₃(H₂O)₂] + H₄SiO₄ ⇌ [Ta(H₃SiO₄)(OH)₄(H₂O)] + H₂O", "known_error": "We found too few measured constants of this sort to check it. As a rough guide, this is the check of our binding constants. Against 553 binding constants that were measured, or follow from measured constants, ωB97M-V's values with 12 outer waters were 2.5 powers of ten off on average (50% of their mean size), with a mean error of +1.8.", "scatter": "Independent searches of one solute's outer waters scatter by about 6 kJ/mol, which here is a standard deviation of about 1.4 in the value.", "log₁₀ K of exchange": {"ωB97M-V": 4.1, "PBE0-D3(BJ)": 3.6, "r²SCAN-D4": 2.9}}, {"model": "with no outer waters", "equation": "[TaO(OH)₃(H₂O)₂] + H₄SiO₄ ⇌ [Ta(H₃SiO₄)(OH)₄(H₂O)] + H₂O", "known_error": "We found too few measured constants of this sort to check it. As a rough guide, this is the check of our binding constants. Against 553 binding constants that were measured, or follow from measured constants, ωB97M-V's values with no outer waters were 9.3 powers of ten off on average (185% of their mean size), with a mean error of +9.3.", "log₁₀ K of exchange": {"ωB97M-V": 5.0, "PBE0-D3(BJ)": 5.0, "r²SCAN-D4": 5.0, "LC-ωPBE-D3(BJ)": 5.5}, "in_another_continuum": {"ωB97M-V in C-PCM": 8.3}}], "free_energy's_parts_kJ_per_mol": {"ωB97M-V energy in a vacuum": -191.1, "ωB97M-V SMD solvation": 139.7, "B3LYP-D4 nuclear motion, with spin and symmetry": 22.9, "total with no outer waters": -28.5, "ωB97M-V change to the model with outer waters": 5.3, "total with 12 outer waters": -23.1}, "species": [{"species": "[TaO(OH)₃(H₂O)₂]", "spin": "singlet", "coordination_number": 6, "shape": "distorted octahedral", "opposite_each_other": ["H₂O and O", "H₂O and OH", "OH and OH"], "bonds_to_the_centre": [{"donor": "O", "B3LYP-D4_lengths_Å": [1.771], "ωB97M-V_bond_orders": [1.7]}, {"donor": "OH", "B3LYP-D4_lengths_Å": [1.96, 1.98, 1.981], "ωB97M-V_bond_orders": [0.83, 0.78, 0.77]}, {"donor": "H₂O", "B3LYP-D4_lengths_Å": [2.268, 2.445], "ωB97M-V_bond_orders": [0.3, 0.19]}], "ωB97M-V_charges_e": {"Ta": 1.89, "OH, on average": -0.46, "H₂O, on average": 0.16, "O": -0.81}, "most_positive_proton": {"on": "O", "ωB97M-V_charge_e": 0.441, "B3LYP-D4_bond_length_Å": 0.971}, "ωB97M-V_levels_eV": {"highest filled": -10.552, "lowest empty": 0.612}, "ωB97M-V_dipole_D": 18.75, "ωB97M-V_SMD_solvation_energy_kJ_per_mol": -246.6, "CCSD_T1_diagnostic": 0.0189, "B3LYP-D4_zero_point_energy_kJ_per_mol": 237.2, "symmetry_number": 1, "searched": {"relaxations by the learned potential": 264, "constitutions ranked by DFT": 14, "forms that DFT began to relax": 7}, "other_forms": [{"form": "[Ta(OH)₅(H₂O)]", "spin": "singlet", "shape": "octahedral", "donors": {"OH": 5, "H₂O": 1}, "free_energy_above_it_with_no_outer_waters_kJ_per_mol": {"ωB97M-V": -6.3, "PBE0-D3(BJ)": -4.6, "r²SCAN-D4": -7.1, "LC-ωPBE-D3(BJ)": -8.1}}, {"form": "[Ta(OH)₅]", "spin": "singlet", "shape": "trigonal bipyramidal", "donors": {"OH": 5}, "free_energy_above_it_with_no_outer_waters_kJ_per_mol": {"ωB97M-V": 4.1, "PBE0-D3(BJ)": -0.4, "r²SCAN-D4": 3.8, "LC-ωPBE-D3(BJ)": -0.5}}], "forms_compared_with_outer_waters": {"about": "Each is from its own search, and as DFT left it. Their free energies are by ωB97M-V and the learned potential's vibrations, and are unsure by about 10 kJ/mol. ", "forms": [{"form": "[TaO(OH)₃(H₂O)₂]", "spin": "singlet", "shape": "octahedral", "donors": {"OH": 3, "H₂O": 2, "O": 1}, "free_energy_kJ_per_mol": 0}, {"form": "[Ta(OH)₅(H₂O)]", "spin": "singlet", "shape": "octahedral", "donors": {"OH": 5, "H₂O": 1}, "free_energy_kJ_per_mol": 1}]}, "its_clusters_with_outer_waters": [{"hydrogen_bonds_given_to_the_outer_waters": 6, "hydrogen_bonds_taken_from_them": 4, "ωB97M-V_charge_on_them_e": 0.1, "B3LYP-D4_bonds_to_the_centre_Å": {"O": [1.796], "OH": [1.96, 1.962, 2.007], "H₂O": [2.196, 2.381]}, "ωB97M-V_chemical_potential_less_that_with_no_outer_waters_kJ_per_mol": -24.8}, {"hydrogen_bonds_given_to_the_outer_waters": 7, "hydrogen_bonds_taken_from_them": 6, "ωB97M-V_charge_on_them_e": 0.1, "B3LYP-D4_bonds_to_the_centre_Å": {"O": [1.787], "OH": [1.928, 1.988, 2.009], "H₂O": [2.242, 2.423]}, "ωB97M-V_chemical_potential_less_that_with_no_outer_waters_kJ_per_mol": -14.5}]}, {"species": "H₄SiO₄", "spin": "singlet", "the_ligands'_movable_protons_are_on": {"O": 4}, "most_positive_proton": {"on": "O", "ωB97M-V_charge_e": 0.428, "B3LYP-D4_bond_length_Å": 0.969}, "ωB97M-V_most_negative_donor's_charge_e": -0.92, "ωB97M-V_levels_eV": {"highest filled": -11.719, "lowest empty": 0.585}, "ωB97M-V_dipole_D": 0.04, "ωB97M-V_SMD_solvation_energy_kJ_per_mol": -61.8, "CCSD_T1_diagnostic": 0.011, "B3LYP-D4_zero_point_energy_kJ_per_mol": 146.7, "symmetry_number": 2, "searched": {"relaxations by the learned potential": 176, "constitutions ranked by DFT": 1, "forms that DFT began to relax": 5}, "its_clusters_with_outer_waters": [{"hydrogen_bonds_given_to_the_outer_waters": 4, "hydrogen_bonds_taken_from_them": 5, "ωB97M-V_charge_on_them_e": 0.13, "ωB97M-V_chemical_potential_less_that_with_no_outer_waters_kJ_per_mol": 3.9}, {"hydrogen_bonds_given_to_the_outer_waters": 4, "hydrogen_bonds_taken_from_them": 5, "ωB97M-V_charge_on_them_e": 0.13, "ωB97M-V_chemical_potential_less_that_with_no_outer_waters_kJ_per_mol": 3.7}, {"hydrogen_bonds_given_to_the_outer_waters": 4, "hydrogen_bonds_taken_from_them": 5, "ωB97M-V_charge_on_them_e": 0.12, "ωB97M-V_chemical_potential_less_that_with_no_outer_waters_kJ_per_mol": 6.5}]}, {"species": "[Ta(H₃SiO₄)(OH)₄(H₂O)]", "spin": "singlet", "coordination_number": 6, "shape": "distorted octahedral", "opposite_each_other": ["H₂O and OH", "O of H₃SiO₄ and OH", "OH and OH"], "bonds_to_the_centre": [{"donor": "O of H₃SiO₄", "B3LYP-D4_lengths_Å": [1.986], "ωB97M-V_bond_orders": [0.74]}, {"donor": "OH", "B3LYP-D4_lengths_Å": [1.916, 1.944, 1.966, 2.0], "ωB97M-V_bond_orders": [0.95, 0.89, 0.83, 0.73]}, {"donor": "H₂O", "B3LYP-D4_lengths_Å": [2.329], "ωB97M-V_bond_orders": [0.27]}], "ωB97M-V_charges_e": {"Ta": 2.01, "H₃SiO₄": -0.5, "H₂O": 0.12, "OH, on average": -0.41}, "the_ligands'_movable_protons_are_on": {"O": 3}, "most_positive_proton": {"on": "O", "ωB97M-V_charge_e": 0.433, "B3LYP-D4_bond_length_Å": 0.971}, "ωB97M-V_levels_eV": {"highest filled": -11.032, "lowest empty": 0.561}, "ωB97M-V_dipole_D": 8.94, "ωB97M-V_SMD_solvation_energy_kJ_per_mol": -137.9, "CCSD_T1_diagnostic": 0.0162, "B3LYP-D4_zero_point_energy_kJ_per_mol": 324.6, "symmetry_number": 1, "searched": {"relaxations by the learned potential": 660, "constitutions ranked by DFT": 75, "forms that DFT began to relax": 15}, "other_forms": [{"form": "[Ta(H₃SiO₄)(OH)₄]", "spin": "singlet", "shape": "trigonal bipyramidal", "donors": {"O of H₃SiO₄": 1, "OH": 4}, "the_ligands'_movable_protons_are_on": {"O": 3}, "free_energy_above_it_with_no_outer_waters_kJ_per_mol": {"ωB97M-V": 19.9, "PBE0-D3(BJ)": 14.7, "r²SCAN-D4": 21.4, "LC-ωPBE-D3(BJ)": 16.8}}], "B3LYP-D4_harmonic_wavenumbers_cm⁻¹": "28 84 93 118 129 142 171 172 176 190 207 211 230 236 255 263 289 293 310 318 322 334 363 383 405 448 464 493 515 566 569 608 633 644 671 674 772 805 825 848 899 933 965 1077 1601 3439 3446 3793 3799 3803 3804 3809 3819 3828", "B3LYP-D4_atoms_Å": "Ta 0.000 0.000 0.000; O -0.837 -1.043 1.468; Si -0.336 -1.814 2.802; O 0.433 -3.148 2.194; O -1.519 -2.228 3.847; O 0.670 -0.852 3.660; O 1.261 -1.952 -0.151; O -1.175 1.506 0.152; O 1.375 0.501 1.363; O -0.971 -0.903 -1.421; O 1.332 0.676 -1.278; H 1.137 -0.231 3.050; H -2.118 -2.954 3.615; H 2.297 0.662 1.116; H 1.127 -2.567 0.609; H 1.209 0.478 -2.219; H -1.133 2.308 -0.391; H -0.691 -1.667 -1.944; H 0.934 -3.732 2.783; H 2.218 -1.802 -0.211", "its_clusters_with_outer_waters": [{"hydrogen_bonds_given_to_the_outer_waters": 8, "hydrogen_bonds_taken_from_them": 6, "ωB97M-V_charge_on_them_e": 0.2, "B3LYP-D4_bonds_to_the_centre_Å": {"O of H₃SiO₄": [1.951], "OH": [1.928, 1.953, 1.988, 1.991], "H₂O": [2.294]}, "ωB97M-V_chemical_potential_less_that_with_no_outer_waters_kJ_per_mol": -18.6}], "the_first_cluster's_B3LYP-D4_atoms_Å": "Ta 0.000 0.000 0.000; O -1.261 -0.230 1.472; Si -2.159 -1.112 2.491; O -2.018 -2.663 1.931; O -3.714 -0.614 2.471; O -1.628 -0.991 4.026; O -0.144 -2.289 0.025; O 0.123 1.924 0.028; O 1.565 -0.228 1.147; O -1.539 -0.043 -1.258; O 1.138 -0.394 -1.585; H -0.635 -1.011 4.078; H -4.033 -0.483 1.546; H 2.514 -0.011 0.967; H -0.736 -2.620 0.746; H 0.701 -0.668 -2.418; H -0.645 2.492 -0.269; H -1.439 -0.267 -2.202; H -2.064 -3.428 2.571; H 0.739 -2.760 0.108; O 2.232 -3.444 0.186; H 2.793 -2.869 -0.392; H 2.261 -4.323 -0.220; O 2.719 2.784 -0.491; H 1.779 2.525 -0.343; H 2.786 2.946 -1.444; O -1.507 -3.336 -2.156; H -1.196 -4.236 -2.337; H -0.954 -3.016 -1.404; O -4.263 2.266 0.325; H -5.067 2.684 -0.017; H -4.355 1.316 0.104; O -4.049 -0.470 -0.311; H -3.138 -0.293 -0.664; H -4.131 -1.449 -0.384; O -2.152 -4.676 3.664; H -2.509 -5.490 3.274; H -1.278 -4.929 4.003; O 3.516 -1.559 -1.339; H 3.897 -1.773 -2.203; H 2.639 -1.115 -1.524; O -0.591 -1.210 -3.638; H -0.932 -2.077 -3.317; H -0.656 -1.223 -4.604; O -3.702 -3.246 -0.320; H -3.039 -3.342 -1.037; H -3.154 -3.143 0.486; O 4.078 0.531 0.428; H 4.091 -0.140 -0.288; H 3.694 1.342 0.020; O 1.081 -0.990 3.763; H 1.483 -1.866 3.861; H 1.271 -0.727 2.827; O -1.978 3.415 -0.687; H -2.075 3.454 -1.651; H -2.809 2.985 -0.363"}], "run_times": ["a search by a learned potential (OrbMol-v2, with a cheap continuum), with single points by B3LYP-D4 in C-PCM water in PySCF, 3 runs (3 to 14 atoms): 18 to 81 s each on 8 vCPUs (AMD EPYC, Intel Xeon).", "relaxation of the likeliest forms by B3LYP-D4 in C-PCM water, in PySCF, 3 runs (14 to 20 atoms): 387 to 736 s each on 8 vCPUs (AMD EPYC).", "a search by a learned potential (OrbMol-v2, with a cheap continuum), with single points and forces by B3LYP-D4 in C-PCM water in PySCF (20 atoms): 181 s on 8 vCPUs (AMD EPYC).", "relaxation of the likeliest forms by B3LYP-D4 in C-PCM water, in PySCF, 3 runs (3 to 11 atoms): 17 to 154 s each on 4 vCPUs (AMD EPYC, Intel Xeon).", "vibrations by B3LYP-D4 in C-PCM water, in PySCF, 3 runs (3 to 11 atoms): 5 to 230 s each on 4 vCPUs (AMD EPYC, Intel Xeon).", "def2-TZVPD single points in PySCF, in four functionals in SMD water, and in ωB97M-V also in C-PCM and a vacuum, 14 runs (3 to 20 atoms): 11 to 830 s each on 4 vCPUs (AMD EPYC).", "vibrations by B3LYP-D4 in C-PCM water, in PySCF, 4 runs (14 to 20 atoms): 143 to 502 s each on 16 vCPUs (AMD EPYC).", "a search for forms with more bound waters by a learned potential (OrbMol-v2, with a cheap continuum), with single points by B3LYP-D4 in C-PCM water in PySCF, 2 runs (17 to 23 atoms): 41 to 71 s each on 8 vCPUs (AMD EPYC).", "a search of outer waters by a learned potential (OrbMol-v2, with a cheap continuum), 8 runs (45 to 56 atoms): 566 to 1,167 s each on 32 vCPUs (AMD EPYC, Intel Xeon).", "relaxation with outer waters by B3LYP-D4 in C-PCM water, in PySCF, 13 runs (45 to 56 atoms): 342 to 1,019 s each on 16 vCPUs (AMD EPYC, Intel Xeon).", "a search of outer waters by a learned potential (OrbMol-v2, with a cheap continuum), with a closed-shell stand-in for the centre, 5 runs (50 to 56 atoms): 758 to 1,269 s each on 32 vCPUs (AMD EPYC, Intel Xeon).", "def2-TZVPD single points in PySCF, in three functionals in SMD water, 7 runs (45 to 50 atoms): 561 to 1,145 s each on 16 vCPUs (AMD EPYC, Intel Xeon).", "vibrations with outer waters by B3LYP-D4 in C-PCM water, in PySCF, 10 runs (45 to 56 atoms): 1,294 to 2,455 s each on 32 vCPUs (AMD EPYC, Intel Xeon).", "a search by a learned potential (OrbMol-v2, with a cheap continuum), with single points by B3LYP-D4 in C-PCM water in PySCF (23 atoms): 298 s on 16 vCPUs (AMD EPYC).", "a search by a learned potential (OrbMol-v2, with a cheap continuum), with single points and forces by B3LYP-D4 in C-PCM water in PySCF, 2 runs (23 atoms): 386 to 389 s each on 16 vCPUs (AMD EPYC).", "def2-TZVPD single points in PySCF, in three functionals in SMD water (56 atoms): 859 s on 32 vCPUs (Intel Xeon)."]}